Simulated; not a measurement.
{"formula": "Ga7AlP8", "space_group": "F-43m", "property": "point defect", "of": {"defect": "Ga vacancy", "site": ["Ga", "4a", 0, 0, 0]}, "method": {"name": "r²SCAN supercell at one k-point, searched from several starting structures in PBEsol, corrected for its size, and set against HSE06's band edges", "program": "VASP 6.6.1, with our DFT code for the band edges and the permittivity, and pydefect 0.10.1 for the correction", "known_error": "This sort of defect wasn't checked systematically, but donors' levels deeper than 0.1 eV were 0.4 eV from measured ones on average, and anion vacancies' 0.6 eV; formation energies were 0.5 eV off for Schottky and Frenkel pairs, nearly all in halides, and a like calculation of neutral oxygen vacancies was 0.8 eV off."}, "notes": ["At a charge of −1 or above, the vacancy's holes can bond the anions around it in many ways. So further starting structures brought those anions together, or moved one towards the empty site. The most promising new structures, if any, were also relaxed in r²SCAN, and count where it finds them clearly lower. A still lower one isn't ruled out.", "The remaining notes are on the crystal's structure and ground state.", "The gap in r²SCAN is typically 20 to 30% too narrow, by our tests."], "values": {"host_band_gap_eV": 2.27, "stable_charges": [3, 1, -1, -2, -3], "further_charges_may_be_stable": true, "transition_levels": [{"charges": "+3/+1", "above_valence_band_eV": 0.57, "below_conduction_band_eV": 1.7}, {"charges": "+1/-1", "above_valence_band_eV": null, "below_conduction_band_eV": null}, {"charges": "-1/-2", "above_valence_band_eV": 1.09, "below_conduction_band_eV": 1.18}, {"charges": "-2/-3", "above_valence_band_eV": 1.34, "below_conduction_band_eV": 0.93}], "formation_energy_with_fermi_level_at_valence_band_top_eV": {"+3": null, "+2": null, "+1": null, "0": 3.76, "-1": 4.17, "-2": 5.26, "-3": 6.6}, "formation_energy_with_fermi_level_in_mid_gap_eV": 2.99, "growth_for_these_energies": {"favours_the_defect": "most", "chemical_potentials_from_elements_at_0_K_eV": {"Ga": -1.05}, "in_equilibrium_with": ["elemental P", "solid GaP from the Materials Project"]}, "opposite_growth": {"chemical_potentials_from_elements_at_0_K_eV": {"Ga": 0.0}, "in_equilibrium_with": ["elemental Ga"], "adds_to_formation_energy_eV": 1.05}, "unpaired_electrons": {"+3": null, "+1": null, "-1": 2, "-2": 1, "-3": 0}}, "structure": {"cell": {"a": 10.912}, "sites": [["Ga", "4a", 0, 0, 0], ["Ga", "24g", 0.0001, 0.25, 0.25], ["Al", "4b", 0.5, 0.5, 0.5], ["P", "16e", 0.375, 0.375, 0.375], ["P", "16e", 0.875, 0.875, 0.875]], "relaxed_in": "r²SCAN", "starting_structure": "an ordered model of a disordered alloy, made by putting other elements into a structure from the Materials Project or the Crystallography Open Database and relaxing it with the learned potential PET-OMat"}, "ground_state": {"method": "r²SCAN", "program": "our DFT code", "energy_above_hull_meV_per_atom": 2, "magnetic_order": "none"}, "notes_on_the_results": {"notes": ["Charges from +3 to −3 were calculated, in a supercell of 64 atoms whose images lie 10.9 Å apart. There, at one mean-value k-point, away from Γ, VASP relaxed about 26 defect structures with PBEsol, and then, with r²SCAN, the best at each charge that the defect held. A relaxation stops, often at its first step in the second functional, once it is predicted to gain under 4 meV more in the first or 8 meV in the second, and that gain is counted. One that runs out of steps may have up to 50 meV left. The size correction (after Kumagai and Oba) uses a static permittivity of 11.2. Of two sites it is on the one that is lowest at a charge of −3, by 0.04 eV in PBEsol. Its other charges were started only there, and on another site its levels may differ.", "Aligned by the mean electrostatic potential, HSE06's valence-band top lies 0.26 eV below r²SCAN's, and its conduction-band bottom 0.14 eV above r²SCAN's, whose gap is 1.87 eV with the supercell's settings. Unless it is said below, a deep level stays put while those edges move, so its depth changes by that edge's shift.", "The level (+3/+1) takes more than one electron at once, but there the charge +2 lies 0.06 eV higher, so near that a negative U isn't shown.", "At a charge of −3, its 4 nearest P (at first 2.36 Å away) move about 0.2 Å inwards. At a charge of −2, with one unpaired electron and 42% of the atoms' spin on one P, its 4 nearest P (at first 2.36 Å away) move by up to 0.3 Å inwards. At a charge of −1, with two unpaired electrons and 62% of the atoms' spin on three P, its 4 nearest P (at first 2.36 Å away) move about 0.1 Å inwards. At a charge of +1, one P atom nearby moves 2.4 Å, into the empty site, and then has 3 P at 2.24 to 2.27 Å. At a charge of +3, one P atom nearby moves 2.3 Å, into the empty site, and then has 3 P at 2.26 Å.", "These energies put the crystal 2 meV per atom above its competing phases of other formulas, which is within the functional's error, so it is taken as level with them, which narrows the chemical potentials' range or fixes them.", "Where this defect's charge is +3, an atom has left its site, or a carrier lies some way off, so the defect has no clear centre. The size correction's point charge is then put at whichever of several places, among the defect's parts, makes the correction largest. One point charge describes so extended a defect only roughly, so that energy and its levels are less sure.", "With the Fermi level less than 0.07 eV below the conduction-band bottom its energy is below zero, so it would form until it had pushed the Fermi level back.", "The size correction reaches 1.7 eV, so the energy at a charge of −3 is less sure. Each charge's spin was chosen at a k-point that splits degenerate levels, and in PBEsol unless another came close there, so a higher one may be the true one. At a charge of +1 and +3 it has in effect become P on Ga's site beside a vacancy of P. No barrier to that change was calculated, so a plain vacancy may persist, with other levels. Only the nearest neighbours are listed, so longer bonds may be left out.", "Separate calculations, on this crystal or similar ones, suggest that, at a charge of +3, +2 or +1, the vacancy may have a lower structure than this search found. So the values that this is estimated to change most aren't given, and others may be off by some tenths of an eV. The other values and notes are for the structures that were found, which may persist behind a barrier that wasn't calculated."]}, "run_times": {"this_property": ["Our DFT code, r²SCAN single point (16 atoms, 3×3×3 k-mesh): 6 s on 4 vCPUs (AMD EPYC).", "Our DFT code, HSE06 single point with band energies (16 atoms, 3×3×3 k-mesh, bands at 2 k-points): 29 s on 16 vCPUs (AMD EPYC).", "Our DFT code, r²SCAN single point with band energies (16 atoms, 4×4×4 k-mesh, bands at 4 k-points): 12 s on 4 vCPUs (AMD EPYC).", "Our DFT code, r²SCAN DFPT Γ-point phonons, permittivity and Born charges with their ground state (16 atoms, 4×4×4 k-mesh, further k-points of its own for the field's response): 49 s on 16 vCPUs (AMD EPYC).", "pydefect, finite-size charge corrections, 32 runs: 2 to 4 s each on 4 vCPUs, summing to 80 s.", "Its runs, timed or not, include those on the perfect crystal, and any on an element, but not those behind its hull of competing phases."]}}